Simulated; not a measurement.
{"formula": "Mn5Cr4O12", "space_group": "P-1", "property": "band gap", "method": {"name": "HSE06, without phonons or spin–orbit coupling", "program": "dft", "known_error": "In our tests on 44 magnetic insulators of 3d metals, HSE06 missed the measured gap, mostly an edge of absorption, by 0.7 eV on average, and was usually too wide."}, "notes": ["Whether the gap is direct is left open, since the calculated cell is nearly 3 copies of a smaller one, whose bands it folds together.", "The remaining notes are on the crystal's structure and ground state.", "r²SCAN+U can choose the wrong magnetic order, or give one to a crystal that really has none."], "caution": "The crystal's structure or ground state is in some doubt; see the notes after the results.", "values": {"band_gap_eV": 2.35, "gap_type": null, "least_direct_gap_eV": null, "sizes_of_the_largest_moments_within_atomic_spheres_μB": {"Mn": 4.02, "Cr": 2.48, "O": 0.1}}, "structure": {"cell": {"a": 6.07, "b": 8.381, "c": 10.346, "alpha": 112.94, "beta": 107.53, "gamma": 90.38}, "sites": [["Mn", "1a", 0, 0, 0], ["Mn", "1g", 0, 0.5, 0.5], ["Mn", "2i", 0.0862, 0.9564, 0.6618], ["Mn", "2i", 0.2523, 0.3742, 0.0059], ["Mn", "2i", 0.343, 0.3354, 0.6707], ["Mn", "2i", 0.4076, 0.2921, 0.329], ["Cr", "1d", 0.5, 0, 0], ["Cr", "1f", 0.5, 0, 0.5], ["Cr", "2i", 0.161, 0.6687, 0.3331], ["Cr", "2i", 0.1743, 0.6663, 0.8356], ["Cr", "2i", 0.3299, 0.8346, 0.167], ["O", "2i", 0.0214, 0.2776, 0.5247], ["O", "2i", 0.0274, 0.767, 0.9968], ["O", "2i", 0.127, 0.4303, 0.3378], ["O", "2i", 0.1452, 0.4254, 0.8255], ["O", "2i", 0.1936, 0.9049, 0.8417], ["O", "2i", 0.1927, 0.9066, 0.3327], ["O", "2i", 0.332, 0.5691, 0.6845], ["O", "2i", 0.3173, 0.0609, 0.142], ["O", "2i", 0.3379, 0.6084, 0.1892], ["O", "2i", 0.3643, 0.1011, 0.6645], ["O", "2i", 0.4723, 0.7642, 0.0061], ["O", "2i", 0.4698, 0.7598, 0.4911]], "relaxed_in": "r²SCAN+U (U = 1.7 eV on Mn and 1 eV on Cr)", "starting_structure": "a calculated one from the Materials Project"}, "ground_state": {"method": "r²SCAN+U", "program": "dft", "energy_above_hull_meV_per_atom": 13, "band_gap_eV": 0.91, "magnetic_order": "ferrimagnetic", "kind_of_order_is_decided_in_this_method": false}, "notes_on_the_results": {"notes": ["The remaining notes are on the crystal's structure and ground state.", "The magnetic order is undecided, since the lowest states are too close to rank with confidence."]}, "run_times": {"this_property": ["HSE06 single point with band energies (42 atoms, 16 k-points, bands at 7 k-points, spin-polarised): 2.7 min on 32 vCPUs (AMD EPYC)."]}}